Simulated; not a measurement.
{"formula": "K3Ce3US8", "space_group": "R-3m", "property": "a calculation that gave no result", "of": {"calculation": "an absorption spectrum", "settings": {"gap": "HSE06", "wavelength": 589, "thickness": 500}}, "method": {"name": "an absorption spectrum, for the crystal as relaxed in r²SCAN+rVV10", "program": "dft"}, "notes": ["The remaining notes are on the crystal's structure and ground state.", "r²SCAN leaves the 4f electron of trivalent Ce at the Fermi level, which can make an insulator a metal. A partly filled 4f shell has several states in r²SCAN, and a calculation can end in one that is up to 0.1 eV per atom above the lowest.", "A partly filled 5f shell has several states in r²SCAN, and a calculation can end in one that is up to 0.1 eV per atom above the lowest, with another gap and another ranking of the magnetic orders.", "The ground state's moments on uranium are the spins alone, without the orbital moments that spin–orbit coupling brings. The real moments on uranium, and their order, may be quite different, or they may vanish.", "Beside the open 4f shell of trivalent Ce, Eu or Yb, the gap in r²SCAN+rVV10 usually opens at the 4f levels, and was 4 to 8 times too narrow in our tests on five oxides.", "r²SCAN+rVV10 can choose the wrong magnetic order, or give one to a crystal that really has none."], "caution": "The crystal's structure or ground state is in some doubt; see the notes after the results.", "structure": {"cell": {"a": 8.364, "c": 21.903}, "sites": [["K", "9d", 0.5, 0, 0.5], ["Ce", "9e", 0.5, 0, 0], ["U", "3a", 0, 0, 0], ["S", "6c", 0, 0, 0.2635], ["S", "18h", 0.1594, 0.8406, 0.0667]], "relaxed_in": "r²SCAN+rVV10", "starting_structure": "a calculated one from the Alexandria database"}, "ground_state": {"method": "r²SCAN+rVV10", "program": "dft", "energy_above_hull_meV_per_atom": 31, "magnetic_order": "ferromagnetic", "kind_of_order_is_decided_in_this_method": false}, "notes_on_the_results": {"notes": ["It stopped with an error.", "The remaining notes are on the crystal's structure and ground state.", "The magnetic order is undecided, since the lowest states are too close to rank with confidence."]}, "run_times": {"this_calculation": ["r²SCAN+rVV10 single point, 2 runs (spin-polarised): 4.7 min (15 atoms, 98 k-points) and 24 min (30 atoms, 49 k-points) on 16 vCPUs.", "The DFT code, check of an input that wasn't run, unfinished: 1 s on 16 vCPUs (Intel Xeon).", "r²SCAN+rVV10 single point with independent-particle optics (15 atoms, 96 k-points, 1 k-point for the optics, 68 empty bands, spin-polarised): 16 min on 16 vCPUs (Intel Xeon).", "Together these used 12 vCPU-hours."]}}